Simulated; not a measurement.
{"material": "amorphous SiO₂/largely crystalline HfO₂ with an oxide layer of Ce, at 3.6×10¹⁴ cations/cm²", "family": "thinner and thicker dipole layers between amorphous silica and largely crystalline hafnia", "design": {"dopant": "Ce", "codopant": null, "share": 50, "cations": 4}, "added_cations_1e14_per_cm2": {"Ce": 3.63}, "method": "Learned potentials made this structure. NEP89 quenched the two films, and PET-MAD relaxed them, and then, with every mass set to 25 u, melted the middle of the stack at 5000 K, held it at 3200 K for 4.5 ps, cooled it to 1400 K in 9 ps and then to 100 K, and relaxed it. r²SCAN at 500 eV (PAW, Γ point, dipole correction) then relaxed it for up to 12 steps, towards 0.12 eV/Å. Atoms tagged 0 stayed where the potentials put them, and those tagged 2 moved as one body. The undoped stacks' and crystalline oxides' values were calculated beforehand in the DFT code, with the same PAW files. A threshold shift is the vacuum step of a blank, which is the same stack with a layer of HfO₂, less this stack's. The blank's layer has as many cations as this one. What HSE06 adds to the blank is taken from a blank with eight. No cell was tested for whether bonds still join the silica to the hafnia.", "check_against_measurements": "At this dose the method failed its check. With La, Al and Y, mean shifts from the blank were 0.165 V off, where predicting no shift gives 0.166, though the three came out in the measured order. From the stack with no layer, which wasn't the check's zero, they were 0.05 V off. The measured values were interpolated or scaled from other doses, and the other elements and quantities are unchecked at this one. No measured shift was compared for Ce.", "limits": "There is no silicon channel, gate metal or fixed charge, and the layer was put at the interface by hand. The potentials have no explicit long-range electrostatics. PET-MAD's energies favour large dipoles more than r²SCAN's do, so it probably exaggerates differences between layers. The slab's free faces can set its gap. The melt's height is fixed by an assumed volume for each oxide, which the added thickness mostly repeats.", "note": "This is one small glass. Its step scatters from glass to glass by 0.6 to 1.2 V, depending on the layer, so only the mean of many is a prediction. A state's shares are as the DFT code divides it among the atoms, and another division would give other shares.", "zero_of_the_shifts": "The blank only adds HfO₂ to HfO₂, which should shift nothing, yet its vacuum step lies 0.21 ± 0.05 V from that of the stack with no layer, for an unknown cause. So the zero of these shifts is unsure by about that much, and those from the blank were mostly more negative than the measured ones.", "threshold_shift_of_all_cells_V": {"mean": -0.343, "standard_error": 0.061, "cells": 125, "mean_from_the_stack_with_no_layer": -0.133}, "r2SCAN": {"vacuum_step_hafnia_less_silica_eV": -1.129, "slab_gap_eV": 1.542, "highest_filled_state_shares": {"Si": 0.0, "O": 0.95, "Hf": 0.04, "Ce": 0.0}, "lowest_empty_state_shares": {"Si": 0.0, "O": 0.04, "Hf": 0.0, "Ce": 0.96}, "threshold_shift_V": -0.844, "largest_force_left_eV_per_angstrom": 0.474, "dopants": {"Ce": {"effective_coordination_number": 3.83, "oxygen_bond_angstrom": 2.148, "share_of_its_oxygens_on_Si": 0.5, "share_of_its_oxygens_on_Hf": 0.43}}, "Si_O_Si_bridges": 41, "oxygens_on_one_Si": 14, "O_O_bonds": 0}, "structure_from_the_learned_potentials": {"cell_angstrom": [10.5, 10.5, 28.0], "elements": "Si O O O O O Si Si Si O O Si O O O O Si O Si O O Si Si O O O Si O O Si O O Si Si O Si O Si O O Si Si Si O O O O O Si O O O O O O O O O Si O O O Si O Si O Si O O O Si O Hf Hf Hf O O O O O O O O O O O O Hf Hf Hf O O Hf Hf Hf O Hf Hf O Hf Hf O O O O O Hf O O O Hf Hf O Hf O O O Hf O Hf O O O O O O O O Hf O O O O O O Hf Hf Hf O Hf O O O O Ce O O O O O Ce O Ce O Ce O", "tags": "111000101110100101011000000101000111100011001001010100101011011010010101222211222112211111121122212121211122111121112212211112222212212122211122111111111111", "positions_angstrom": [[9.481, 6.721, 10.825], [9.108, 5.494, 9.814], [4.335, 9.78, 10.057], [1.648, 9.165, 5.588], [3.771, 7.743, 5.21], [7.476, 1.032, 5.851], [9.07, 9.738, 13.297], [8.667, 5.42, 8.264], [2.47, 7.586, 13.682], [10.436, 9.653, 12.397], [3.636, 2.202, 10.638], [5.131, 8.196, 5.997], [8.998, 0.614, 14.146], [7.151, 5.95, 8.144], [3.136, 3.356, 7.153], [0.804, 3.643, 17.454], [9.757, 3.975, 6.241], [10.424, 6.121, 11.958], [4.71, 3.02, 7.125], [5.8, 1.981, 13.854], [2.085, 4.098, 9.459], [0.182, 9.459, 6.204], [2.316, 7.725, 5.906], [6.136, 0.165, 7.873], [9.752, 8.157, 5.866], [8.655, 4.036, 7.43], [6.038, 0.501, 6.313], [1.843, 9.542, 10.467], [9.465, 2.635, 5.436], [2.565, 3.406, 10.893], [4.958, 1.707, 6.187], [1.26, 6.576, 5.487], [10.224, 6.617, 6.051], [3.233, 8.785, 10.758], [6.102, 3.306, 11.195], [5.196, 2.416, 10.227], [7.853, 9.822, 12.16], [5.891, 5.716, 7.155], [1.317, 1.88, 8.454], [0.708, 3.971, 6.958], [5.792, 10.181, 9.413], [3.434, 4.685, 13.41], [0.189, 0.71, 8.613], [9.818, 6.382, 7.623], [5.836, 8.097, 12.257], [0.458, 9.828, 7.779], [9.933, 0.17, 5.488], [6.093, 1.016, 10.33], [9.016, 1.282, 6.204], [1.26, 2.95, 11.722], [6.062, 6.858, 5.981], [10.212, 0.31, 10.094], [9.345, 1.273, 7.825], [4.539, 5.926, 8.046], [3.476, 7.438, 9.885], [2.402, 7.455, 7.516], [6.813, 9.014, 9.888], [9.585, 5.311, 5.313], [0.278, 9.462, 10.823], [3.453, 4.45, 11.794], [4.741, 8.423, 7.567], [1.065, 8.012, 14.269], [7.118, 8.522, 11.409], [5.104, 2.772, 8.669], [4.793, 0.827, 14.391], [5.697, 9.625, 5.49], [1.774, 3.389, 8.024], [10.178, 8.077, 10.226], [5.662, 4.224, 6.555], [3.049, 8.294, 12.298], [3.788, 7.325, 8.323], [3.663, 7.848, 14.741], [4.458, 4.576, 22.35], [7.958, 9.828, 22.369], [6.208, 1.911, 21.254], [7.958, 0.796, 20.976], [0.808, 6.575, 17.176], [8.801, 8.549, 14.343], [6.21, 8.534, 22.738], [4.459, 3.323, 20.766], [7.962, 8.577, 20.783], [4.117, 1.192, 15.846], [10.486, 2.944, 14.75], [6.206, 5.723, 22.783], [6.205, 0.477, 22.79], [9.299, 4.738, 18.488], [2.837, 1.862, 19.051], [10.055, 7.399, 15.509], [4.474, 7.851, 18.551], [5.683, 5.095, 16.007], [6.135, 2.058, 19.086], [4.458, 0.795, 20.968], [0.902, 5.285, 18.671], [0.964, 1.694, 18.413], [4.457, 9.83, 22.365], [0.958, 0.797, 20.969], [0.958, 4.577, 22.356], [7.856, 3.167, 18.627], [4.46, 8.575, 20.782], [5.161, 0.977, 17.568], [7.956, 4.575, 22.354], [2.557, 3.516, 14.128], [2.708, 0.48, 22.786], [8.732, 3.423, 12.579], [9.592, 2.145, 19.205], [6.334, 6.867, 15.415], [2.71, 7.166, 21.263], [9.704, 3.284, 22.729], [4.981, 3.346, 17.073], [6.32, 7.399, 19.145], [4.574, 4.164, 18.816], [0.686, 8.457, 18.487], [9.711, 8.536, 22.739], [5.508, 8.108, 14.214], [0.202, 10.336, 18.665], [2.746, 4.858, 19.066], [7.958, 6.051, 20.97], [9.707, 1.914, 21.258], [4.66, 6.026, 17.5], [9.709, 7.167, 21.264], [2.71, 5.724, 22.784], [0.942, 1.094, 16.479], [9.844, 5.461, 14.908], [9.806, 7.148, 19.196], [0.021, 9.033, 16.622], [2.709, 3.284, 22.721], [0.953, 3.324, 20.772], [9.709, 0.479, 22.79], [2.708, 1.913, 21.252], [7.957, 3.324, 20.769], [4.472, 9.645, 17.878], [9.708, 5.724, 22.784], [0.96, 6.048, 20.97], [7.586, 4.678, 16.693], [0.958, 8.574, 20.782], [7.937, 6.338, 18.371], [0.958, 9.83, 22.365], [6.209, 7.166, 21.262], [6.207, 3.282, 22.723], [9.652, 3.98, 16.271], [5.711, 10.003, 14.562], [3.429, 0.658, 13.515], [4.459, 6.049, 20.965], [2.708, 8.536, 22.736], [7.366, 2.027, 12.434], [4.809, 4.933, 14.188], [2.388, 5.954, 13.501], [8.644, 2.326, 16.843], [8.503, 7.346, 16.862], [6.534, 4.749, 19.036], [1.842, 1.568, 14.663], [8.085, 7.252, 11.439], [0.186, 4.342, 13.066], [2.526, 7.608, 19.069], [8.957, 0.134, 16.467], [6.919, 0.298, 17.026]]}, "structure_after_r2SCAN": {"cell_angstrom": [10.5, 10.5, 28.0], "elements": "Si O O O O O Si Si Si O O Si O O O O Si O Si O O Si Si O O O Si O O Si O O Si Si O Si O Si O O Si Si Si O O O O O Si O O O O O O O O O Si O O O Si O Si O Si O O O Si O Hf Hf Hf O O O O O O O O O O O O Hf Hf Hf O O Hf Hf Hf O Hf Hf O Hf Hf O O O O O Hf O O O Hf Hf O Hf O O O Hf O Hf O O O O O O O O Hf O O O O O O Hf Hf Hf O Hf O O O O Ce O O O O O Ce O Ce O Ce O", "tags": "111000101110100101011000000101000111100011001001010100101011011010010101222211222112211111121122212121211122111121112212211112222212212122211122111111111111", "positions_angstrom": [[9.468, 6.762, 10.761], [9.12, 5.479, 9.809], [4.337, 9.895, 10.023], [1.648, 9.165, 5.588], [3.771, 7.743, 5.21], [7.476, 1.032, 5.851], [9.187, 9.867, 13.146], [8.667, 5.42, 8.264], [2.642, 7.897, 13.735], [10.549, 9.568, 12.311], [3.793, 2.347, 10.764], [5.131, 8.196, 5.997], [9.132, 0.858, 13.773], [7.151, 5.95, 8.144], [3.136, 3.356, 7.153], [1.024, 4.082, 17.268], [9.757, 3.975, 6.241], [10.553, 6.312, 11.835], [4.71, 3.02, 7.125], [6.342, 2.138, 13.831], [2.114, 4.089, 9.467], [0.182, 9.459, 6.204], [2.316, 7.725, 5.906], [6.136, 0.165, 7.873], [9.752, 8.157, 5.866], [8.655, 4.036, 7.43], [6.038, 0.501, 6.313], [1.827, 9.486, 10.291], [9.465, 2.635, 5.436], [2.673, 3.512, 10.923], [4.958, 1.707, 6.187], [1.26, 6.576, 5.487], [10.224, 6.617, 6.051], [3.26, 8.871, 10.708], [6.292, 3.444, 11.051], [5.317, 2.483, 10.225], [7.977, 9.823, 12.038], [5.891, 5.716, 7.155], [1.317, 1.88, 8.454], [0.708, 3.971, 6.958], [5.819, 10.237, 9.42], [3.609, 4.953, 13.386], [0.189, 0.71, 8.613], [9.818, 6.382, 7.623], [5.873, 8.283, 12.271], [0.458, 9.828, 7.779], [9.933, 0.17, 5.488], [6.176, 1.067, 10.328], [9.016, 1.282, 6.204], [1.442, 2.978, 11.819], [6.062, 6.858, 5.981], [10.216, 0.344, 10.101], [9.345, 1.273, 7.825], [4.539, 5.926, 8.046], [3.556, 7.492, 9.898], [2.402, 7.455, 7.516], [6.806, 9.024, 9.849], [9.585, 5.311, 5.313], [0.282, 9.432, 10.713], [3.452, 4.698, 11.767], [4.741, 8.423, 7.567], [1.264, 8.336, 14.402], [7.161, 8.55, 11.359], [5.104, 2.772, 8.669], [5.281, 1.067, 14.428], [5.697, 9.625, 5.49], [1.774, 3.389, 8.024], [10.044, 8.138, 10.077], [5.662, 4.224, 6.555], [3.069, 8.554, 12.283], [3.788, 7.325, 8.323], [3.881, 8.263, 14.719], [4.708, 4.986, 22.282], [8.208, 10.238, 22.3], [6.458, 2.321, 21.185], [8.208, 1.206, 20.908], [1.099, 7.106, 17.126], [8.926, 8.87, 14.392], [6.46, 8.944, 22.669], [4.709, 3.733, 20.697], [8.212, 8.988, 20.715], [4.482, 1.549, 15.76], [10.667, 3.148, 14.584], [6.456, 6.133, 22.715], [6.455, 0.887, 22.721], [9.456, 4.986, 18.276], [3.24, 2.276, 18.842], [10.21, 7.721, 15.612], [4.709, 8.243, 18.462], [5.947, 5.268, 15.927], [6.318, 2.501, 19.051], [4.708, 1.205, 20.9], [1.084, 5.657, 18.527], [1.306, 2.122, 18.184], [4.707, 10.24, 22.297], [1.208, 1.207, 20.901], [1.208, 4.987, 22.288], [8.146, 3.342, 18.482], [4.71, 8.985, 20.714], [4.998, 1.525, 17.694], [8.206, 4.985, 22.286], [2.744, 3.783, 14.107], [2.958, 0.89, 22.718], [8.978, 3.806, 12.446], [9.931, 2.436, 19.134], [6.545, 7.031, 15.247], [2.96, 7.576, 21.194], [9.954, 3.694, 22.661], [5.0, 3.723, 17.064], [6.546, 7.777, 19.099], [4.785, 4.65, 18.755], [1.003, 8.84, 18.466], [9.961, 8.946, 22.671], [5.743, 8.407, 14.23], [1.263, 10.719, 18.501], [2.906, 5.215, 18.984], [8.208, 6.461, 20.902], [9.957, 2.324, 21.189], [4.924, 6.392, 17.442], [9.959, 7.577, 21.196], [2.96, 6.134, 22.715], [1.662, 1.553, 16.281], [10.183, 5.768, 14.911], [10.079, 7.445, 19.143], [-0.347, 9.415, 16.844], [2.959, 3.694, 22.653], [1.203, 3.734, 20.703], [9.959, 0.889, 22.722], [2.958, 2.323, 21.184], [8.207, 3.734, 20.7], [4.651, 10.035, 17.796], [9.958, 6.134, 22.715], [1.21, 6.458, 20.901], [7.729, 4.34, 16.264], [1.208, 8.984, 20.714], [8.192, 6.676, 18.529], [1.208, 10.241, 22.296], [6.459, 7.576, 21.194], [6.457, 3.692, 22.654], [9.804, 4.16, 16.085], [6.243, 10.256, 14.765], [4.001, 0.789, 13.464], [4.709, 6.459, 20.897], [2.958, 8.946, 22.668], [7.735, 2.314, 12.226], [5.01, 5.088, 14.138], [2.627, 6.264, 13.568], [9.198, 2.317, 16.828], [8.589, 7.249, 16.778], [6.869, 5.083, 18.718], [2.215, 1.736, 14.381], [8.055, 7.219, 11.41], [0.466, 4.621, 13.05], [2.807, 7.94, 19.032], [8.54, 0.363, 16.091], [6.945, 0.91, 17.137]]}, "run_times": ["melt and quench of 2 cells with the learned potential PET-MAD, 64 runs (156 atoms): 2,606 to 5,207 s each on 4 vCPUs (AMD EPYC, Intel Xeon).", "r²SCAN relaxation, 128 runs (156 atoms): 310 to 4,120 s each on 16 vCPUs (AMD EPYC, Intel Xeon).", "HSE06 single point, 4 runs (156 atoms): 414 to 1,351 s each on 16 vCPUs (AMD EPYC)."]}